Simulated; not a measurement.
{"material": "Nb(110) on MgF₂(110) (rutile structure)", "family": "metal films on oxides and halides", "design": {"metal": "Nb(110)", "substrate": "MgF2(110)"}, "interface": "Nb(110) on MgF₂(110) (rutile structure)", "metal_structure": "bcc", "model": "A clean film on a clean face, at 0 K. It is strained to a common cell with at least six of its atoms to a layer, and never to a smaller one or a multiple of that, even where the two lattices match, so it usually meets the face at many different sites. The work of adhesion is the work to part them, or twice the metal's surface energy if that is less. The contact angle follows from it by the Young–Dupré equation.", "method": "r²SCAN+rVV10 with PAW at 450 eV, in the DFT code. The learned potential PET-MAD searched for the face's reconstruction and the film's placing, and DFT relaxed the lowest that it found, with the ceramic's lower half held and the film's outer layers rigid. There is no dipole correction. Each material's crystal and surface energy, and an insulator's band edges, were calculated once beforehand, and aren't among this design's timed runs.", "check_against_measurements": {"summary": "The work of adhesion was compared with published wetting, mostly read at second hand (Harding 1970, Ogino 1973, Li 1992, Gladkikh 2015, and others). Nearly all is of liquid drops, whose works were divided by 0.78, the median ratio of the liquids' measured tensions to the calculated surface energies. On 46 pairs, changes were 0.73 J/m² off, against 0.84 for predicting none, but changes of substrate alone were no better than predicting none, and Fe, Co and Ni on silica came out about 1 J/m² too low. So the least change is supported only for a change of metal. A single contact angle, fitted to all pairs, does better, at 0.60. Pairs that reacted in the laboratory were left out, though some are allowed here, such as Ti on MgO. The angle was not scored, and the height and the barrier are unchecked. Three pairs that were found later, on Y₂O₃ and BaTiO₃, were missed by 0.4 to 0.6 J/m², and leave those figures nearly as they are. Only 16 of the listed crystals were compared, so the rest are unchecked, as are films of Sb, Bi and compounds.", "properties": {"work of adhesion": {"bar": "missed, with an error in a change of 0.73 J/m² where at most 0.45 was allowed, and 73% of signs right where 80% were needed", "least_change_taken_as_resolved": "0.8 J/m²"}}, "failed": {"a work of adhesion's change between two substrates": "an error in a change of 0.68 J/m², against a bar of 0.45 and 0.60 for predicting no change"}}, "work_of_adhesion_J_per_m2": 0.83, "work_to_part_J_per_m2": 0.83, "work_to_part_before_sides_relax_J_per_m2": 1.2, "work_to_part_by_PET_MAD_J_per_m2": 0.4, "given_back_as_sides_relax_J_per_m2": {"film": 0.07, "ceramic": 0.3}, "contact_angle_degrees": 132, "metal_surface_energy_J_per_m2": 2.48, "ceramic_surface_energy_mean_of_both_faces_J_per_m2": 0.91, "first_layer_above_highest_ceramic_atom_angstrom": 2.13, "first_layer_to_nearest_ceramic_atom": {"Nb–F": {"least_angstrom": 2.17, "mean_angstrom": 2.94, "film_atoms": 8, "film_atoms_near_the_least": 3, "near_means_within_angstrom": 0.35}, "Nb–Mg": {"least_angstrom": 3.42, "mean_angstrom": 3.65, "film_atoms": 8, "film_atoms_near_the_least": 7, "near_means_within_angstrom": 0.35}}, "in_the_top_angstrom_of_a_cell_of_the_bare_face": "1 F", "area_angstrom2": 59.3, "film_principal_strains": [-0.0121, -0.0222], "angle_as_laid_between_film_shortest_in_plane_bond_and_face_shortest_repeat_degrees": 35.5, "k_mesh": [4, 3, 1], "electron_barrier_with_HSE06_edges_eV": 2.5, "ceramic_HSE06_gap_on_its_mesh_eV": 9.54, "barrier_range_over_the_middle_atoms_eV": 1.15, "barrier_definition": "The bulk's HSE06 conduction edge, lined up on the electrostatic potential at the slab's middle atoms, less the slab's r²SCAN+rVV10 Fermi level. The range is the span of those atoms' line-ups. That span is between single sites of a thin, relaxed slab, and isn't the mean's error. In 173 test designs the innermost atoms alone moved the mean by at most about 0.25 eV.", "bulk_HSE06_and_r2SCAN_edges_seconds_on_16_CPUs": 7, "structure_relaxed_by_PET_MAD": {"cell_angstrom": [[-6.511, 0.0, 0.0], [0.0, -9.115, 0.0], [0.0, 0.0, 29.356]], "elements": ["F", "F", "F", "Mg", "Mg", "Mg", "Mg", "Mg", "Mg", "F", "F", "F", "F", "F", "F", "F", "F", "F", "F", "F", "F", "Mg", "Mg", "Mg", "Mg", "Mg", "Mg", "F", "F", "F", "F", "F", "F", "F", "F", "F", "F", "F", "F", "Mg", "Mg", "Mg", "Mg", "Mg", "Mg", "F", "F", "F", "F", "F", "F", "F", "F", "F", "Nb", "Nb", "Nb", "Nb", "Nb", "Nb", "Nb", "Nb", "Nb", "Nb", "Nb", "Nb", "Nb", "Nb", "Nb", "Nb", "Nb", "Nb", "Nb", "Nb", "Nb", "Nb", "Nb", "Nb", "Nb", "Nb", "Nb", "Nb", "Nb", "Nb", "Nb", "Nb"], "positions_angstrom": [[-3.255, -6.081, 5.5], [-3.255, -3.042, 5.5], [-3.255, -0.004, 5.5], [-3.253, -4.561, 6.635], [-3.253, -1.523, 6.635], [-3.253, -7.6, 6.635], [-6.509, -6.079, 6.85], [-6.509, -3.041, 6.85], [-6.509, -0.003, 6.85], [-5.281, -4.56, 6.673], [-5.281, -1.522, 6.673], [-5.281, -7.598, 6.673], [-1.224, -4.56, 6.669], [-1.224, -1.522, 6.669], [-1.224, -7.598, 6.669], [-3.253, -6.079, 8.052], [-3.253, -3.04, 8.052], [-3.253, -0.002, 8.052], [-6.511, -6.077, 8.766], [-6.511, -3.039, 8.766], [-6.511, -0.0, 8.766], [0.0, -4.557, 10.04], [0.0, -1.519, 10.04], [0.0, -7.596, 10.04], [-3.256, -6.076, 10.04], [-3.256, -3.038, 10.04], [-3.256, 0.0, 10.04], [-1.971, -4.557, 10.04], [-1.971, -1.519, 10.04], [-1.971, -7.596, 10.04], [-4.54, -4.557, 10.04], [-4.54, -1.519, 10.04], [-4.54, -7.596, 10.04], [-6.514, -6.083, 11.373], [-6.514, -3.035, 11.372], [-6.494, -0.001, 11.365], [-3.25, -6.072, 12.033], [-3.251, -3.044, 12.032], [-3.266, -0.0, 12.012], [-3.236, -4.558, 13.286], [-3.253, -1.526, 13.255], [-3.253, -7.589, 13.258], [-6.524, -6.075, 13.373], [-6.524, -3.043, 13.37], [-6.47, -0.001, 13.335], [-5.209, -4.558, 13.348], [-5.225, -1.549, 13.363], [-5.225, -7.57, 13.364], [-1.273, -4.559, 13.32], [-1.278, -1.49, 13.344], [-1.279, -7.627, 13.349], [-3.15, -6.086, 14.611], [-3.144, -3.031, 14.609], [-3.372, -0.004, 14.504], [-8.583, -2.351, 16.627], [-6.996, -0.019, 16.891], [-8.579, -6.791, 16.627], [-6.936, -4.573, 16.815], [-5.42, -2.253, 16.823], [-10.263, -0.01, 16.639], [-5.421, -6.891, 16.821], [-10.228, -4.572, 16.722], [-10.207, -2.284, 19.057], [-8.6, -0.016, 19.074], [-10.207, -6.863, 19.057], [-8.606, -4.573, 19.054], [-6.964, -2.3, 19.11], [-5.334, -0.016, 19.125], [-6.965, -6.845, 19.108], [-5.306, -4.573, 19.092], [-8.575, -2.292, 21.525], [-6.947, -0.013, 21.525], [-8.575, -6.849, 21.525], [-6.947, -4.571, 21.525], [-5.32, -2.292, 21.525], [-10.203, -0.013, 21.525], [-5.32, -6.849, 21.525], [-10.203, -4.571, 21.525], [-10.203, -2.292, 23.856], [-8.575, -0.013, 23.856], [-10.203, -6.849, 23.856], [-8.575, -4.571, 23.856], [-6.947, -2.292, 23.856], [-5.32, -0.013, 23.856], [-6.947, -6.849, 23.856], [-5.32, -4.571, 23.856]]}, "structure_relaxed_by_DFT": {"cell_angstrom": [[-6.511, 0.0, 0.0], [0.0, -9.115, 0.0], [0.0, 0.0, 29.356]], "elements": ["F", "F", "F", "Mg", "Mg", "Mg", "Mg", "Mg", "Mg", "F", "F", "F", "F", "F", "F", "F", "F", "F", "F", "F", "F", "Mg", "Mg", "Mg", "Mg", "Mg", "Mg", "F", "F", "F", "F", "F", "F", "F", "F", "F", "F", "F", "F", "Mg", "Mg", "Mg", "Mg", "Mg", "Mg", "F", "F", "F", "F", "F", "F", "F", "F", "F", "Nb", "Nb", "Nb", "Nb", "Nb", "Nb", "Nb", "Nb", "Nb", "Nb", "Nb", "Nb", "Nb", "Nb", "Nb", "Nb", "Nb", "Nb", "Nb", "Nb", "Nb", "Nb", "Nb", "Nb", "Nb", "Nb", "Nb", "Nb", "Nb", "Nb", "Nb", "Nb"], "positions_angstrom": [[-3.255, -6.081, 5.5], [-3.255, -3.042, 5.5], [-3.255, -0.004, 5.5], [-3.253, -4.561, 6.635], [-3.253, -1.523, 6.635], [-3.253, -7.6, 6.635], [-6.509, -6.079, 6.85], [-6.509, -3.041, 6.85], [-6.509, -0.003, 6.85], [-5.281, -4.56, 6.673], [-5.281, -1.522, 6.673], [-5.281, -7.598, 6.673], [-1.224, -4.56, 6.669], [-1.224, -1.522, 6.669], [-1.224, -7.598, 6.669], [-3.253, -6.079, 8.052], [-3.253, -3.04, 8.052], [-3.253, -0.002, 8.052], [-6.511, -6.077, 8.766], [-6.511, -3.039, 8.766], [-6.511, -0.0, 8.766], [0.0, -4.557, 10.04], [0.0, -1.519, 10.04], [0.0, -7.596, 10.04], [-3.256, -6.076, 10.04], [-3.256, -3.038, 10.04], [-3.256, 0.0, 10.04], [-1.971, -4.557, 10.04], [-1.971, -1.519, 10.04], [-1.971, -7.596, 10.04], [-4.54, -4.557, 10.04], [-4.54, -1.519, 10.04], [-4.54, -7.596, 10.04], [-6.508, -6.078, 11.34], [-6.508, -3.037, 11.34], [-6.492, 0.0, 11.341], [-3.234, -6.073, 12.004], [-3.233, -3.043, 12.003], [-3.25, -0.0, 11.986], [-3.211, -4.558, 13.252], [-3.239, -1.531, 13.248], [-3.24, -7.586, 13.248], [-6.494, -6.073, 13.359], [-6.495, -3.041, 13.358], [-6.473, 0.0, 13.349], [-5.184, -4.557, 13.265], [-5.208, -1.547, 13.285], [-5.208, -7.568, 13.286], [-1.248, -4.558, 13.272], [-1.27, -1.507, 13.279], [-1.27, -7.607, 13.279], [-3.147, -6.052, 14.596], [-3.145, -3.064, 14.594], [-3.346, -0.002, 14.47], [-8.59, -2.334, 16.64], [-6.993, -0.014, 16.86], [-8.586, -6.807, 16.638], [-6.948, -4.57, 16.803], [-5.425, -2.255, 16.806], [-10.259, -0.011, 16.607], [-5.426, -6.887, 16.806], [-10.27, -4.571, 16.632], [-10.225, -2.286, 19.028], [-8.631, -0.013, 19.041], [-10.225, -6.854, 19.027], [-8.63, -4.57, 19.026], [-6.99, -2.293, 19.102], [-5.344, -0.013, 19.097], [-6.991, -6.848, 19.1], [-5.335, -4.57, 19.068], [-8.604, -2.291, 21.444], [-6.976, -0.012, 21.444], [-8.604, -6.848, 21.444], [-6.976, -4.569, 21.444], [-5.348, -2.291, 21.444], [-10.231, -0.012, 21.444], [-5.348, -6.848, 21.444], [-10.231, -4.569, 21.444], [-10.231, -2.291, 23.774], [-8.604, -0.012, 23.774], [-10.231, -6.848, 23.774], [-8.604, -4.569, 23.774], [-6.976, -2.291, 23.774], [-5.348, -0.012, 23.774], [-6.976, -6.848, 23.774], [-5.348, -4.569, 23.774]]}, "run_times": ["search of a film's placings with PET-MAD (86 atoms): 34 s on 16 vCPUs (AMD EPYC).", "r²SCAN+rVV10 relaxation of a slab, 5 runs (32 to 86 atoms): 29 to 122 s each on 16 vCPUs (AMD EPYC).", "r²SCAN+rVV10 levels of a slab (86 atoms): 40 s on 16 vCPUs (AMD EPYC)."]}